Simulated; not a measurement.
{"formula": "Lu4CoCl5", "space_group": "C2/m", "property": "band gap", "method": {"name": "HSE06, without phonons or spin–orbit coupling", "program": "dft", "known_error": "In our tests HSE06 closed several narrow gaps, of up to 0.3 eV, and an optical one of 0.75 eV. A zero can also be false where the real crystal has a lower symmetry."}, "notes": ["The calculation keeps the crystal's symmetry, so it could miss a gap that needs orbitals or charges to order, or atoms to pair."], "caution": "The crystal's structure or ground state is in some doubt; see the notes after the results.", "values": {"band_gap_eV": 0.0}, "structure": {"cell": {"a": 17.456, "b": 3.661, "c": 7.816, "beta": 103.61}, "sites": [["Lu", "4i", 0.15, 0, 0.0822], ["Lu", "4i", 0.4965, 0, 0.7807], ["Co", "2a", 0, 0, 0], ["Cl", "2c", 0, 0, 0.5], ["Cl", "4i", 0.3265, 0, 0.6629], ["Cl", "4i", 0.3199, 0, 0.1537]], "relaxed_in": "r²SCAN+rVV10", "starting_structure": "a guess, made by putting other elements into a known structure and scaling its cell"}, "ground_state": {"method": "r²SCAN+rVV10", "program": "dft", "energy_above_hull_meV_per_atom": 34, "band_gap_eV": 0.0, "magnetic_order": "none"}, "notes_on_the_results": {"notes": ["The valence and conduction bands overlap, by at least 0.05 eV.", "The remaining notes are on the crystal's structure and ground state.", "The ground state's bands, in r²SCAN+rVV10, touch or overlap only slightly, and that functional can close a real gap."]}, "run_times": {"this_property": ["HSE06 single point with band energies (10 atoms, 80 k-points, bands at 9 k-points): 50 s on 16 vCPUs (Intel Xeon).", "HSE06 single point (10 atoms, 80 k-points): 56 s on 16 vCPUs (Intel Xeon).", "Together these used 28 vCPU-minutes."]}}